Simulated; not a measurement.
{"formula": "Sr2Zn3O5", "space_group": "Immm", "property": "band gap", "method": {"name": "HSE06, without phonons or spin–orbit coupling, but for the values that name the coupling", "program": "dft", "known_error": "In our tests on 31 oxides and halides of Zn, Cd, Ga, In, Ge, Sn or Sb, HSE06's gap was nearly always narrower than the measured one, by 0.55 eV on average."}, "notes": ["Coordinates of k are in the reciprocal axes of the conventional cell."], "structure": {"cell": {"a": 3.361, "b": 4.2, "c": 18.297}, "sites": [["Sr", "4i", 0, 0, 0.3932], ["Zn", "2a", 0, 0, 0], ["Zn", "4i", 0, 0, 0.2146], ["O", "2d", 0.5, 0, 0.5], ["O", "4i", 0, 0, 0.1061], ["O", "4j", 0.5, 0, 0.2777]], "relaxed_in": "r²SCAN", "starting_structure": "a calculated one from the Open Quantum Materials Database"}, "values": {"band_gap_eV": 2.01, "gap_type": "indirect", "valence_top_at": "zone-boundary point k = (0.5, 0.5, 0)", "conduction_bottom_at": "Γ", "least_direct_gap_eV": 2.61, "least_direct_gap_at": "zone-boundary point k = (0.5, 0.5, 0)", "band_gap_with_spin_orbit_eV": 2.01}, "ground_state": {"method": "r²SCAN", "program": "dft", "energy_above_hull_meV_per_atom": 82, "band_gap_eV": 0.99, "magnetic_order": "none"}, "notes_on_the_results": {"notes": ["Spin–orbit coupling doesn't change the gap in r²SCAN on this structure, and so is taken not to change HSE06's."]}, "run_times": {"this_property": ["HSE06 single point with band energies (10 atoms, 144 k-points, bands at 2 k-points): 14 s on 16 vCPUs (AMD EPYC).", "r²SCAN+SOC single point with band energies (10 atoms, 128 k-points, with a search for the band edges over many further k-points): 11 s on 16 vCPUs (AMD EPYC).", "Together these used 6.7 vCPU-minutes.", "Of these, the runs added for a study of the band edges with spin–orbit coupling (methods run: r²SCAN+SOC) used 2.9 vCPU-minutes.", "A calculation may also rest on runs that weren't added for it."]}}